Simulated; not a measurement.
{"formula": "C4H12CuN10O8", "space_group": "P2_1/c", "property": "Bader charges", "method": {"name": "r²SCAN+rVV10, with Bader's analysis of the density", "program": "our DFT code", "known_error": "In our tests on over 100 crystals, our DFT code's and VASP's mean charges of an element differed by 0.01 e in the median, and by about 0.3 e at most, in perchlorates, where our DFT code's match a calculation with all the electrons."}, "notes": ["Sites are numbered by element in the order of the structure's list, and are given only where an element's atoms differ by 0.05 e or more.", "A Bader charge is not an oxidation state: in a salt it's usually smaller, and in an alloy it also counts how the atoms share the space.", "Our own script averages the atoms' charges, and gives any maximum of the density on a bond between two like atoms of a non-metal or metalloid to those atoms.", "The remaining notes are on the crystal's structure and ground state.", "Without a U, the gap in r²SCAN+rVV10 of a compound with moments on an open d shell can be several times too narrow.", "r²SCAN+rVV10 can choose the wrong magnetic order, or give one to a crystal that really has none."], "caution": "The crystal's structure or ground state is in some doubt; see the notes after the results.", "values": {"mean_charges_e": {"Cu": 1.13, "C": 1.13, "O": -0.56, "N": -0.67, "H": 0.46}, "charges_of_unlike_sites_e": {"C1": 1.39, "C2": 0.87, "N1": -1.13, "N2": -1.32, "N3": -1.29, "N4": 0.15, "N5": 0.24, "H1": 0.43, "H2": 0.5, "H3": 0.44, "H4": 0.45, "H5": 0.5, "H6": 0.44}, "mean_basin_volumes_Å3": {"Cu": 10.4, "C": 6.2, "O": 14.5, "N": 11.8, "H": 3.0}}, "structure": {"cell": {"a": 6.792, "b": 7.241, "c": 12.696, "beta": 95.16}, "sites": [["Cu", "2a", 0, 0, 0], ["C", "4e", 0.3011, 0.258, 0.1065], ["C", "4e", 0.4822, 0.7108, 0.874], ["O", "4e", 0.1815, 0.6381, 0.3514], ["O", "4e", 0.2252, 0.5031, 0.8489], ["O", "4e", 0.4552, 0.0154, 0.8453], ["O", "4e", 0.4769, 0.5928, 0.1024], ["N", "4e", 0.116, 0.6636, 0.6177], ["N", "4e", 0.1906, 0.1845, 0.6812], ["N", "4e", 0.2287, 0.1718, 0.0219], ["N", "4e", 0.3666, 0.636, 0.356], ["N", "4e", 0.4034, 0.534, 0.8734], ["H", "4e", 0.017, 0.7355, 0.1312], ["H", "4e", 0.0412, 0.1937, 0.6693], ["H", "4e", 0.147, 0.5909, 0.6859], ["H", "4e", 0.244, 0.727, 0.6023], ["H", "4e", 0.2571, 0.1327, 0.7496], ["H", "4e", 0.3302, 0.155, 0.9684]], "relaxed_in": "r²SCAN+rVV10", "starting_structure": "a measured one from the Crystallography Open Database"}, "ground_state": {"method": "r²SCAN+rVV10", "program": "our DFT code", "energy_above_hull_meV_per_atom": 464, "magnetic_order": "ferromagnetic", "kind_of_order_is_decided_in_this_method": false}, "notes_on_the_results": {"notes": ["The remaining notes are on the crystal's structure and ground state.", "Its volume ends 6% smaller than in the measured structure from which it began. The calculation leaves out thermal and zero-point expansion.", "The magnetic order is undecided, since the lowest states are too close to rank with confidence."]}, "run_times": {"this_property": ["Our DFT code, r²SCAN+rVV10 single point with Bader charges (70 atoms, 75 k-points, spin-polarised): 2.7 min on 16 vCPUs (Intel Xeon)."]}}